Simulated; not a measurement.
{"formula": "Ca5Sb3", "space_group": "P6_3/mcm", "property": "vacancy", "of": {"defect": "Sb vacancy", "charge": 0}, "method": {"name": "r²SCAN+rVV10 supercell, relaxed in a fixed cell", "program": "dft", "known_error": "In 25 pure metals the vacancy's energy was 0.3 eV from the measured one on average and up to 1.1 eV off; no alloy or metallic compound was checked, and of magnetic compounds only two oxides, whose O vacancies were 0.3 and 0.9 eV too high."}, "notes": ["It is in a ferromagnetic supercell of 48 atoms that repeats every 11.4 Å.", "In the compound the chemical potential of Sb is at most its element's, and wherever it is lower, the vacancy costs less by as much.", "The values leave out spin–orbit coupling.", "The remaining notes are on the crystal's structure and ground state.", "A real form can lie above another if it is made at high pressure or temperature. DFT can also misrank two forms, as r²SCAN puts rutile above anatase, and hcp Co above bcc."], "caution": "The crystal's structure or ground state is in some doubt; see the notes after the results.", "structure": {"cell": {"a": 9.012, "c": 6.939}, "sites": [["Ca", "4d", "1/3", "2/3", 0], ["Ca", "6g", 0.2519, 0, 0.25], ["Sb", "6g", 0.6114, 0, 0.25]], "relaxed_in": "r²SCAN+rVV10", "starting_structure": "a measured one from the Crystallography Open Database"}, "values": {"formation_energy_with_its_atom_put_in_its_element_eV": 3.85, "the_same_with_no_atom_moved_eV": 4.11, "element_as": "rhombohedral Sb (space group R-3m)", "change_of_net_moment_muB": 1.1}, "ground_state": {"method": "r²SCAN+rVV10", "program": "dft", "energy_above_hull_meV_per_atom": 9, "magnetic_order": "ferromagnetic", "kind_of_order_is_decided_in_this_method": false}, "notes_on_the_results": {"notes": ["Relaxing moves the nearest atoms: 9 Ca by between 0.29 Å inwards and 0.19 Å outwards.", "A learned potential (PET-OMat) gave DFT its first guess, and found no other low minimum by pushing the atoms around this vacancy.", "The remaining notes are on the crystal's structure and ground state.", "The crystal lies 9 meV per atom above another structure of this formula, one from the Materials Project in space group Pnma.", "The magnetic order is undecided, since a rougher run with opposed spins, which are slight within the atomic spheres, ended near or below parallel spins and wasn't followed up. DFT often gives a metal weak moments that the real one lacks, so this one's may not be real.", "The ground state's bands, in r²SCAN+rVV10, touch or overlap only slightly, and that functional can close a real gap."]}, "run_times": {"this_property": ["The learned potential PET-OMat, relaxations of a supercell with a vacancy (47 atoms, 1 defect position): 21 s on 16 vCPUs (Intel Xeon).", "r²SCAN+rVV10 relaxation in a fixed cell, 2 runs (3×3×3 k-mesh, spin-polarised): 2.3 min (48 atoms, 4 steps) and 3.3 min (47 atoms, 5 steps) on 16 vCPUs (AMD EPYC).", "r²SCAN+rVV10 single point, 4 runs (spin-polarised): from 14 s (16 atoms, 81 k-points) to 4.9 min (47 atoms, 108 k-points) on 16 vCPUs (AMD EPYC), summing to 8.7 min.", "Together these used 3.9 vCPU-hours.", "Its runs, timed or not, include those on the perfect crystal, but not any shared ones behind its element's energy."]}}